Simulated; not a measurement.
{"formula": "Mg14HfNb", "space_group": "Amm2", "property": "electric field gradients and quadrupole couplings", "method": {"name": "r²SCAN", "program": "dft", "known_error": "In our tests on 74 crystals, none a known magnet or with a U, 83 quadrupole couplings lay typically 10% from the measured ones, but small ones can be far off, and in four salts with nearly degenerate d orbitals Fe's Mössbauer splittings were mostly 1.6 to 3 times too large."}, "notes": ["The gradients are for atoms at rest. Vzz is the tensor's principal value of largest size. A coupling is the size of eQVzz/h, for the isotope's tabulated quadrupole moment Q (Stone, IAEA, INDC(NDS)-0833, 2021). A site's number counts its element's sites in the structure's order.", "Spin–orbit coupling is left out, which can move the gradients at and beside Hf. In our tests it moved some heavy elements' by next to nothing, and Bi's in Bi₂Se₃ by over half.", "The gradients are those of the magnetic state, whose order, uneven filling of the orbitals or slight distortion can give a site a gradient or an asymmetry that the structure's symmetry forbids. Where it makes a site's atoms differ, the largest is given. An NQR line leaves out the hyperfine field of that order, which would split it.", "The remaining notes are on the crystal's structure and ground state.", "r²SCAN can give a metal moments that are too large, or that the real one lacks, and can choose the wrong order."], "caution": "Some of these results are doubtful; see the notes after them.", "structure": {"cell": {"a": 10.229, "b": 6.094, "c": 11.229}, "sites": [["Mg", "2a", 0, 0, 0], ["Mg", "2a", 0, 0, 0.4985], ["Mg", "4c", 0.25, 0, 0.6568], ["Mg", "4c", 0.2577, 0, 0.1555], ["Mg", "4d", 0, 0.2492, 0.2494], ["Mg", "4e", 0.5, 0.248, 0.7536], ["Mg", "8f", 0.2549, 0.248, 0.9124], ["Hf", "2b", 0.5, 0, 0.5019], ["Nb", "2b", 0.5, 0, 0.0016]], "relaxed_in": "r²SCAN", "starting_structure": "a calculated one from the Alexandria database"}, "values": {"sites": {"Mg1": {"Vzz_1e21_V_per_m2": 0.31, "asymmetry": 0.32, "isotope": "25Mg", "quadrupole_coupling_size_MHz": 1.5, "highest_NQR_line_MHz": 0.442}, "Mg2": {"Vzz_1e21_V_per_m2": 0.24, "asymmetry": 0.8, "isotope": "25Mg", "quadrupole_coupling_size_MHz": 1.14, "highest_NQR_line_MHz": 0.313}, "Mg3": {"Vzz_1e21_V_per_m2": -0.57, "asymmetry": 0.17, "isotope": "25Mg", "quadrupole_coupling_size_MHz": 2.76, "highest_NQR_line_MHz": 0.822}, "Mg4": {"Vzz_1e21_V_per_m2": -0.84, "asymmetry": 0.01, "isotope": "25Mg", "quadrupole_coupling_size_MHz": 4.05, "highest_NQR_line_MHz": 1.21}, "Mg5": {"Vzz_1e21_V_per_m2": -0.21, "asymmetry": 0.99, "isotope": "25Mg", "quadrupole_coupling_size_MHz": 1.03, "highest_NQR_line_MHz": 0.272}, "Mg6": {"Vzz_1e21_V_per_m2": -1.9, "asymmetry": 0.64, "isotope": "25Mg", "quadrupole_coupling_size_MHz": 9.13, "highest_NQR_line_MHz": 2.56}, "Mg7": {"Vzz_1e21_V_per_m2": -0.81, "asymmetry": 0.95, "isotope": "25Mg", "quadrupole_coupling_size_MHz": 3.88, "highest_NQR_line_MHz": 1.04}, "Hf": {"Vzz_1e21_V_per_m2": -9.92, "asymmetry": 0.49, "isotope": "177Hf", "quadrupole_coupling_size_MHz": 808, "highest_NQR_line_MHz": 169}, "Nb": {"Vzz_1e21_V_per_m2": -1.2, "asymmetry": 0.56, "Vzz_axis": "along c", "isotope": "93Nb", "quadrupole_coupling_size_MHz": 9.28, "highest_NQR_line_MHz": 1.51}}}, "ground_state": {"method": "r²SCAN", "program": "dft", "energy_above_hull_meV_per_atom": 97, "magnetic_order": "antiferromagnetic"}, "notes_on_the_results": {"notes": ["At Nb, a coarser mesh of k-points changes the gradient by 9%.", "By Löwdin's projections, Nb's d orbitals hold 5.04 electrons, and dxy + dx²−y² − (dxz + dyz)/2 − dz² is +0.02, with z along the axis of Vzz. These counts move charge from anions to cations, so they compare only between sites with like neighbours, and to about 0.03 electron. A positive imbalance makes Vzz more positive, but uneven p orbitals, which aren't counted, often outweigh it.", "At Mg1, Mg2, Mg3, Mg4, Mg5, Mg6, Mg7 and Hf, a coarser mesh of k-points may change the gradient by up to a quarter, or by 0.04 × 10²¹ V/m² where it is small.", "Where the asymmetry is near 1, Vzz's sign and axis say little.", "The remaining notes are on the crystal's structure and ground state.", "Learned potentials relaxed some other structures of this formula and put them higher, and DFT didn't calculate them, so one may still be lower."]}, "run_times": {"this_property": ["r²SCAN single point with electric field gradients, 2 runs (32 atoms, spin-polarised): 4.9 min (80 k-points) and 7.9 min (160 k-points) on 16 vCPUs (Intel Xeon).", "r²SCAN single point (32 atoms, 384 k-points, spin-polarised): 27 min on 16 vCPUs (Intel Xeon).", "Together these used 11 vCPU-hours."]}}